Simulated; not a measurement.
{"formula": "BaMnF6", "space_group": "R-3m", "property": "lattice thermal conductivity", "of": {"temperature_K": 300}, "method": {"name": "harmonic phonons by finite displacements in r²SCAN+U", "program": "Our DFT code for the forces and phonopy 4.13 for the interpolation, with our own scripts for the force constants and sums", "known_error": "In our tests of r²SCAN, 11 of 136 crystals with a measured structure had an imaginary mode, and in 7 crystals whose lowest mode was at 20i to 73i cm⁻¹, VASP's lay within 9 cm⁻¹ of it."}, "notes": ["The remaining notes are on the crystal's structure and ground state.", "In our tests on five chlorides and bromides, the gap in r²SCAN with a U was up to 1.5 eV too narrow. We have tested no fluoride, whose gap may be several eV too narrow.", "r²SCAN+U can choose the wrong magnetic order, or give one to a crystal that really has none."], "caution": "Some of these results are doubtful; see the notes after them.", "structure": {"cell": {"a": 7.348, "c": 7.07}, "sites": [["Ba", "3a", 0, 0, 0], ["Mn", "3b", 0, 0, 0.5], ["F", "18h", 0.114, 0.886, 0.6533]], "relaxed_in": "r²SCAN+U (U = 1.7 eV on Mn)", "starting_structure": "a calculated one, made by putting other elements into a structure from the Materials Project or the Crystallography Open Database and relaxing it with the learned potential PET-OMat"}, "values": {"conductivity_W_per_m_K": null}, "ground_state": {"method": "r²SCAN+U", "program": "our DFT code", "energy_above_hull_meV_per_atom": 0, "magnetic_order": "ferromagnetic", "kind_of_order_is_decided_in_this_method": false}, "notes_on_the_results": {"notes": ["No conductivity was calculated, since the Boltzmann equation needs every phonon to be real.", "There are imaginary modes at 1 of the 6 wavevectors that were calculated. The lowest calculated mode is 37i cm⁻¹ at Γ. It has 100% of its kinetic energy on F, and moves the atoms mostly perpendicular to c. F moves furthest. So the crystal would distort at 0 K, unless zero-point motion prevents it. Heat can make such a structure stable, which harmonic phonons can't show.", "The remaining notes are on the crystal's structure and ground state.", "Learned potentials relaxed some other structures of this formula and put them higher, and DFT didn't calculate them, so one may still be lower.", "The magnetic order is undecided, since the lowest states are too close to rank with confidence.", "The gap depends on the order: in r²SCAN+U and on the same k-points, another state, with opposed spins and no net moment, has a gap that is 0.19 eV wider."]}, "run_times": {"this_property": ["Our DFT code, r²SCAN+U single point, 9 runs (8 atoms, 128 k-points, spin-polarised): 10 to 30 s each on 4 vCPUs (AMD EPYC), summing to 3.9 min.", "Our DFT code, r²SCAN+U single point, 30 runs (spin-polarised): from 10 s (16 atoms, 4×4×4 k-mesh) to 32 s (32 atoms, 32 k-points) on 16 vCPUs, summing to 10 min.", "Our DFT code, PBEsol+U single point, 2 runs (8 atoms, spin-polarised): 7 s (100 k-points) and 7 s (325 k-points) on 4 vCPUs (AMD EPYC).", "Our DFT code, PBEsol+U relaxation (8 atoms, 100 k-points, spin-polarised, 6 steps): 12 s on 4 vCPUs (AMD EPYC).", "Our DFT code, PBEsol+U single point with band energies, 2 runs (8 atoms, 325 k-points, spin-polarised): 10 s (bands at 8 k-points) and 18 s (bands at 83 k-points) on 4 vCPUs (AMD EPYC).", "Our DFT code, PBEsol+U DFPT permittivity and Born charges with their ground state (8 atoms, 100 k-points, further k-points of its own for the field's response, spin-polarised): 16 s on 4 vCPUs (AMD EPYC).", "phonopy, phonon spectrum and thermal properties from given force constants (8 atoms): 2 s on 4 vCPUs (AMD EPYC).", "phonopy, phonon density of states from given force constants (8 atoms): 2 s on 4 vCPUs (AMD EPYC).", "Together these used 3.0 vCPU-hours."]}}